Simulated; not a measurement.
{"formula": "Hf2ZrN4", "space_group": "Cmcm", "property": "core-level binding energy in X-ray photoemission", "of": {"line": "N 1s"}, "method": {"name": "HSE06 without the valence electrons' spin–orbit coupling, with a core electron taken out of one atom in a supercell of 70 atoms, and the valence electrons relaxed (ΔSCF)", "program": "dft", "known_error": "In our tests without moments, this calculation in HSE06 missed 25 measured lines of B to Ti by 0.45 eV on average, mostly on the low side."}, "notes": ["The hole leaves the supercell charged. The DFT code adds 0.20 eV for its periodic images, with the electrons' permittivity of 9.1 to 12.1 that it gives in r²SCAN.", "Counted from the valence band's top, an energy tells as much of that top as of the atom's charge, and a spectrum that is counted from the Fermi level would lie higher.", "The sites of N are numbered as the structure lists them, and a value without a site is the mean over its atoms.", "The energies are the calculation's own, with no measured line to set their scale. In the supercell, the DFT code's search for a lower state of the electrons was off. Satellites, vibrations and surfaces are left out."], "caution": "The crystal's structure or ground state is in some doubt; see the notes after the results.", "structure": {"cell": {"a": 3.105, "b": 10.362, "c": 10.425}, "sites": [["Hf", "8f", 0, 0.3684, 0.0726], ["Zr", "4c", 0, 0.1151, 0.25], ["N", "4a", 0, 0, 0], ["N", "4c", 0, 0.4726, 0.25], ["N", "8f", 0, 0.27, 0.6205]], "relaxed_in": "r²SCAN", "starting_structure": "a calculated one from the Open Quantum Materials Database"}, "values": {"binding_energy_from_the_valence_band_top_eV": 394.43, "binding_energy_from_the_valence_band_top_by_site_eV": {"N1": 394.68, "N2": 394.15, "N3": 394.45}, "counted_from": "the valence band's top"}, "ground_state": {"method": "r²SCAN", "program": "dft", "energy_above_hull_meV_per_atom": 0, "magnetic_order": "none"}, "notes_on_the_results": {"notes": ["The same calculation in plain r²SCAN gives a mean of 395.29 eV. Part of that difference is the core's own, and alike in all of the element's crystals.", "The remaining notes are on the crystal's structure and ground state.", "In r²SCAN, a gap as narrow as this crystal's is often half the real one, or less."]}, "run_times": {"this_property": ["HSE06 single point (14 atoms, 40 k-points): 15 s on 16 vCPUs (AMD EPYC).", "r²SCAN DFPT permittivity and Born charges with their ground state (14 atoms, 192 k-points, further k-points of its own for the field's response): 65 s on 16 vCPUs (AMD EPYC).", "pydefect, image-charge correction: 1 s on 4 vCPUs (AMD EPYC).", "HSE06 ΔSCF core-level binding energy from a ground state and a spin-polarised core-hole run, 3 runs (70 atoms, 8 k-points): 20 to 28 min each on 32 vCPUs (AMD EPYC), summing to 74 min.", "r²SCAN single point (14 atoms, 40 k-points): 7 s on 4 vCPUs (AMD EPYC).", "r²SCAN ΔSCF core-level binding energy from a ground state and a spin-polarised core-hole run, 3 runs (70 atoms, 8 k-points): 75 s to 1.9 min each on 16 vCPUs (AMD EPYC), summing to 4.8 min.", "Together these used 41 vCPU-hours."]}}